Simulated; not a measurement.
{"formula": "La2Ni3CuGe4", "space_group": "P-4m2", "property": "electric field gradients and quadrupole couplings", "method": {"name": "r²SCAN", "program": "our DFT code", "known_error": "In our tests on 74 crystals, 83 quadrupole couplings of various elements lay typically 10% from the measured ones, and within 25% four times in five, though small ones can be far off."}, "notes": ["The gradients are for atoms at rest. Vzz is the tensor's principal value of largest size. A coupling is the size of eQVzz/h, for the isotope's tabulated quadrupole moment Q (Stone, IAEA, INDC(NDS)-0833, 2021). A site's number counts its element's sites in the structure's order."], "caution": "Some of these results are doubtful; see the notes after them.", "structure": {"cell": {"a": 4.208, "c": 9.763}, "sites": [["La", "2g", 0, 0.5, 0.2497], ["Ni", "1a", 0, 0, 0], ["Ni", "2g", 0, 0.5, 0.6195], ["Cu", "1b", 0.5, 0.5, 0], ["Ge", "1c", 0.5, 0.5, 0.5], ["Ge", "1d", 0, 0, 0.5], ["Ge", "2g", 0, 0.5, 0.8694]], "relaxed_in": "r²SCAN", "starting_structure": "a calculated one from the Alexandria database"}, "values": {"sites": {"La": {"Vzz_1e21_V_per_m2": 4.23, "asymmetry": 0.35, "isotope": "139La", "quadrupole_coupling_size_MHz": 21.1, "highest_NQR_line_MHz": 4.46}, "Ni1": {"Vzz_1e21_V_per_m2": -0.14, "asymmetry": 0.0, "isotope": "61Ni", "quadrupole_coupling_size_MHz": 0.547, "highest_NQR_line_MHz": 0.273}, "Ni2": {"Vzz_1e21_V_per_m2": -1.88, "asymmetry": 0.18, "isotope": "61Ni", "quadrupole_coupling_size_MHz": 7.37, "highest_NQR_line_MHz": 3.71}, "Cu": {"Vzz_1e21_V_per_m2": 0.14, "asymmetry": 0.0, "Vzz_axis": "along c", "isotope": "63Cu", "quadrupole_coupling_size_MHz": 0.742, "highest_NQR_line_MHz": 0.371}, "Ge1": {"Vzz_1e21_V_per_m2": -10.2, "asymmetry": 0.0, "isotope": "73Ge", "quadrupole_coupling_size_MHz": 48.2, "highest_NQR_line_MHz": 8.03}, "Ge2": {"Vzz_1e21_V_per_m2": -9.95, "asymmetry": 0.0, "isotope": "73Ge", "quadrupole_coupling_size_MHz": 47.2, "highest_NQR_line_MHz": 7.86}, "Ge3": {"Vzz_1e21_V_per_m2": 2.07, "asymmetry": 0.84, "isotope": "73Ge", "quadrupole_coupling_size_MHz": 9.83, "highest_NQR_line_MHz": 1.54}}}, "ground_state": {"method": "r²SCAN", "program": "our DFT code", "energy_above_hull_meV_per_atom": 5, "magnetic_order": "none"}, "notes_on_the_results": {"notes": ["At Cu, a coarser mesh of k-points changes the gradient by 11%.", "By Löwdin's projections, Cu's d orbitals hold 9.68 electrons, and dxy + dx²−y² − (dxz + dyz)/2 − dz² is +0.02, with z along the axis of Vzz. These counts move charge from anions to cations, so they compare only between sites with like neighbours, and to about 0.03 electron. A positive imbalance makes Vzz more positive, but uneven p orbitals, which aren't counted, often outweigh it.", "The gradient at Ni1 and Ni2 is less sure than the known error says. In our repeats of gradients over 0.3 × 10²¹ V/m² that passed our other checks, our DFT code's and VASP's sizes differed by over a quarter at 17 of 48 sites of Ni and 12 of 44 of Ir, against 4% of all others.", "At La, Ni1, Ni2, Ge1, Ge2 and Ge3, a coarser mesh of k-points may change the gradient by up to a quarter, or by 0.04 × 10²¹ V/m² where it is small.", "Where the asymmetry is near 1, Vzz's sign and axis say little."]}, "run_times": {"this_property": ["Our DFT code, r²SCAN single point with electric field gradients, 2 runs (10 atoms): 25 s (1,152 k-points) and 40 s (2,352 k-points) on 16 vCPUs (AMD EPYC).", "Our DFT code, r²SCAN single point (10 atoms, 576 k-points): 62 s on 4 vCPUs (AMD EPYC).", "Together these used 21 vCPU-minutes."]}}